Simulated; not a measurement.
{"formula": "Bi2MoO6", "space_group": "Pca2_1", "property": "Raman spectrum", "method": {"name": "harmonic modes at Γ, from force constants, Born charges and Raman tensors by perturbation theory in r²SCAN, with Placzek's formula for a powder's areas at 532 nm and 300 K, off resonance", "program": "The DFT code, with our own scripts for the modes, their symmetries and their areas", "known_error": "In our tests on 40 insulators, half of 110 measured Raman lines were met within 1.4%, and nine in ten within 7%; the line of largest area was the one that is measured strongest in 8 of 10 crystals (whose spectra we took from memory), and no efficiency was set against a measured one."}, "notes": ["Strongest means of largest area. Widths aren't calculated, and a narrow line may stand taller.", "Only a few kinds of bond are examined in naming a mode's motion, so it may also stretch others.", "Polar modes are given at their transverse frequencies, with only the Raman area that is scattered within about 15 cm⁻¹ of those. Their longitudinal and oblique waves scatter at other frequencies, and are left out of the lines, the total and the shares.", "The vibrations are calculated without spin–orbit coupling, which can shift them with such heavy atoms."], "caution": "Some of these results are doubtful; see the notes after them.", "values": {"lines_allowed_by_symmetry": 105, "strongest_line_cm-1": 810, "strongest_line_percent_of_area": 14, "strongest_line_efficiency_1e-9_per_cm_per_sr": 620, "total_efficiency_1e-9_per_cm_per_sr": 4500, "lines": [{"frequency_cm-1": 37, "symmetry": "B1", "area_percent_of_strongest": null, "kinetic_energy_and_motion": "Bi 95%"}, {"frequency_cm-1": 37, "symmetry": "A1", "area_percent_of_strongest": null, "kinetic_energy_and_motion": "Bi 91%"}, {"frequency_cm-1": 50, "symmetry": "B2", "area_percent_of_strongest": "<1", "kinetic_energy_and_motion": "Bi 44%, O 33%, Mo 24%"}, {"frequency_cm-1": 54, "symmetry": "A2", "area_percent_of_strongest": "<1", "kinetic_energy_and_motion": "Bi 89%"}, {"frequency_cm-1": 63, "symmetry": "B2", "area_percent_of_strongest": 7, "kinetic_energy_and_motion": "Bi 87%"}, {"frequency_cm-1": 66, "symmetry": "B2", "area_percent_of_strongest": 2, "kinetic_energy_and_motion": "Bi 81%, O 18%"}, {"frequency_cm-1": 67, "symmetry": "B1", "area_percent_of_strongest": 12, "kinetic_energy_and_motion": "Bi 47%, Mo 32%, O 21%"}, {"frequency_cm-1": 67, "symmetry": "A1", "area_percent_of_strongest": 20, "kinetic_energy_and_motion": "O 50%, Bi 44%"}, {"frequency_cm-1": 68, "symmetry": "A2", "area_percent_of_strongest": 2, "kinetic_energy_and_motion": "Bi 97%"}, {"frequency_cm-1": 69, "symmetry": "A2", "area_percent_of_strongest": "<1", "kinetic_energy_and_motion": "Mo 50%, O 30%, Bi 19%; shifts MoO₄ groups"}, {"frequency_cm-1": 73, "symmetry": "A1", "area_percent_of_strongest": 3, "kinetic_energy_and_motion": "Bi 60%, Mo 23%, O 17%"}, {"frequency_cm-1": 77, "symmetry": "A1", "area_percent_of_strongest": 9, "kinetic_energy_and_motion": "O 55%, Bi 26%, Mo 18%"}, {"frequency_cm-1": 81, "symmetry": "B2", "area_percent_of_strongest": "<1", "kinetic_energy_and_motion": "O 67%, Bi 28%; turns MoO₄ groups"}, {"frequency_cm-1": 81, "symmetry": "A2", "area_percent_of_strongest": "<1", "kinetic_energy_and_motion": "Bi 91%"}, {"frequency_cm-1": 82, "symmetry": "B1", "area_percent_of_strongest": 2, "kinetic_energy_and_motion": "Bi 68%, O 21%"}, {"frequency_cm-1": 84, "symmetry": "A2", "area_percent_of_strongest": 12, "kinetic_energy_and_motion": "Bi 98%"}, {"frequency_cm-1": 88, "symmetry": "B1", "area_percent_of_strongest": "<1", "kinetic_energy_and_motion": "Bi 97%"}, {"frequency_cm-1": 94, "symmetry": "A1", "area_percent_of_strongest": 10, "kinetic_energy_and_motion": "Bi 57%, O 27%, Mo 17%"}, {"frequency_cm-1": 95, "symmetry": "B2", "area_percent_of_strongest": 5, "kinetic_energy_and_motion": "O 37%, Mo 36%, Bi 27%; shifts MoO₄ groups"}, {"frequency_cm-1": 99, "symmetry": "B2", "area_percent_of_strongest": 8, "kinetic_energy_and_motion": "Bi 38%, O 32%, Mo 30%; shifts MoO₄ groups"}, {"frequency_cm-1": 101, "symmetry": "A1", "area_percent_of_strongest": 2, "kinetic_energy_and_motion": "Bi 57%, O 22%, Mo 22%"}, {"frequency_cm-1": 102, "symmetry": "A2", "area_percent_of_strongest": "<1", "kinetic_energy_and_motion": "Bi 90%"}, {"frequency_cm-1": 103, "symmetry": "A2", "area_percent_of_strongest": "<1", "kinetic_energy_and_motion": "Bi 94%"}, {"frequency_cm-1": 126, "symmetry": "A1", "area_percent_of_strongest": 23, "kinetic_energy_and_motion": "O 80%; turns MoO₄ groups"}, {"frequency_cm-1": 129, "symmetry": "B1", "area_percent_of_strongest": "<1", "kinetic_energy_and_motion": "O 86%; turns MoO₄ groups"}, {"frequency_cm-1": 130, "symmetry": "B2", "area_percent_of_strongest": 2, "kinetic_energy_and_motion": "O 71%, Bi 27%; turns MoO₄ groups"}, {"frequency_cm-1": 138, "symmetry": "A1", "area_percent_of_strongest": 11, "kinetic_energy_and_motion": "Bi 59%, O 41%"}, {"frequency_cm-1": 140, "symmetry": "A2", "area_percent_of_strongest": "<1", "kinetic_energy_and_motion": "O 83%; turns MoO₄ groups"}, {"frequency_cm-1": 149, "symmetry": "B2", "area_percent_of_strongest": 7, "kinetic_energy_and_motion": "Bi 88%"}, {"frequency_cm-1": 151, "symmetry": "A1", "area_percent_of_strongest": "<1", "kinetic_energy_and_motion": "O 40%, Bi 39%, Mo 20%"}, {"frequency_cm-1": 155, "symmetry": "B1", "area_percent_of_strongest": "<1", "kinetic_energy_and_motion": "Bi 95%"}, {"frequency_cm-1": 157, "symmetry": "B2", "area_percent_of_strongest": "<1", "kinetic_energy_and_motion": "Bi 80%, O 16%"}, {"frequency_cm-1": 158, "symmetry": "B1", "area_percent_of_strongest": "<1", "kinetic_energy_and_motion": "Bi 97%"}, {"frequency_cm-1": 186, "symmetry": "B2", "area_percent_of_strongest": 3, "kinetic_energy_and_motion": "Mo 55%, O 42%; shifts MoO₄ groups"}, {"frequency_cm-1": 190, "symmetry": "A1", "area_percent_of_strongest": 2, "kinetic_energy_and_motion": "Mo 53%, O 47%; shifts MoO₄ groups"}, {"frequency_cm-1": 192, "symmetry": "A2", "area_percent_of_strongest": "<1", "kinetic_energy_and_motion": "O 60%, Mo 40%"}, {"frequency_cm-1": 196, "symmetry": "B1", "area_percent_of_strongest": 2, "kinetic_energy_and_motion": "O 55%, Mo 44%; shifts MoO₄ groups"}, {"frequency_cm-1": 207, "symmetry": "A1", "area_percent_of_strongest": 36, "kinetic_energy_and_motion": "O 66%, Bi 33%; stretches Bi–O"}, {"frequency_cm-1": 210, "symmetry": "A1", "area_percent_of_strongest": 16, "kinetic_energy_and_motion": "O 60%, Bi 36%; stretches Bi–O"}, {"frequency_cm-1": 216, "symmetry": "A2", "area_percent_of_strongest": "<1", "kinetic_energy_and_motion": "Mo 57%, O 42%; shifts MoO₄ groups"}, {"frequency_cm-1": 218, "symmetry": "B1", "area_percent_of_strongest": "<1", "kinetic_energy_and_motion": "Mo 58%, O 39%; shifts MoO₄ groups"}, {"frequency_cm-1": 224, "symmetry": "B1", "area_percent_of_strongest": 1, "kinetic_energy_and_motion": "O 85%; stretches Bi–O"}, {"frequency_cm-1": 229, "symmetry": "B1", "area_percent_of_strongest": 10, "kinetic_energy_and_motion": "O 91%; stretches Bi–O"}, {"frequency_cm-1": 252, "symmetry": "A2", "area_percent_of_strongest": "<1", "kinetic_energy_and_motion": "O 66%, Mo 33%"}, {"frequency_cm-1": 253, "symmetry": "B2", "area_percent_of_strongest": 1, "kinetic_energy_and_motion": "O 89%; stretches Bi–O"}, {"frequency_cm-1": 254, "symmetry": "B1", "area_percent_of_strongest": 7, "kinetic_energy_and_motion": "O 79%, Mo 20%; stretches Bi–O"}, {"frequency_cm-1": 255, "symmetry": "A1", "area_percent_of_strongest": 2, "kinetic_energy_and_motion": "O 92%; stretches Bi–O"}, {"frequency_cm-1": 262, "symmetry": "B2", "area_percent_of_strongest": "<1", "kinetic_energy_and_motion": "O 93%; stretches Bi–O"}, {"frequency_cm-1": 277, "symmetry": "A1", "area_percent_of_strongest": 17, "kinetic_energy_and_motion": "O 92%; stretches Bi–O"}, {"frequency_cm-1": 280, "symmetry": "B1", "area_percent_of_strongest": 6, "kinetic_energy_and_motion": "O 94%; turns MoO₄ groups"}, {"frequency_cm-1": 281, "symmetry": "A2", "area_percent_of_strongest": 14, "kinetic_energy_and_motion": "O 94%; stretches Bi–O"}, {"frequency_cm-1": 284, "symmetry": "A1", "area_percent_of_strongest": 9, "kinetic_energy_and_motion": "O 91%; bends MoO₄ groups"}, {"frequency_cm-1": 286, "symmetry": "B2", "area_percent_of_strongest": 6, "kinetic_energy_and_motion": "O 92%"}, {"frequency_cm-1": 294, "symmetry": "A2", "area_percent_of_strongest": 22, "kinetic_energy_and_motion": "O 95%; stretches Bi–O"}, {"frequency_cm-1": 299, "symmetry": "B2", "area_percent_of_strongest": 6, "kinetic_energy_and_motion": "O 95%; stretches Bi–O"}, {"frequency_cm-1": 300, "symmetry": "A2", "area_percent_of_strongest": 17, "kinetic_energy_and_motion": "O 88%; bends MoO₄ groups"}, {"frequency_cm-1": 300, "symmetry": "B1", "area_percent_of_strongest": 2, "kinetic_energy_and_motion": "O 88%; bends MoO₄ groups"}, {"frequency_cm-1": 304, "symmetry": "A2", "area_percent_of_strongest": "<1", "kinetic_energy_and_motion": "O 97%; stretches Bi–O"}, {"frequency_cm-1": 306, "symmetry": "B2", "area_percent_of_strongest": 5, "kinetic_energy_and_motion": "O 98%; bends MoO₄ groups"}, {"frequency_cm-1": 320, "symmetry": "B1", "area_percent_of_strongest": 8, "kinetic_energy_and_motion": "O 91%; bends MoO₄ groups"}, {"frequency_cm-1": 321, "symmetry": "A1", "area_percent_of_strongest": 21, "kinetic_energy_and_motion": "O 88%; bends MoO₄ groups"}, {"frequency_cm-1": 328, "symmetry": "A2", "area_percent_of_strongest": 5, "kinetic_energy_and_motion": "O 85%; bends MoO₄ groups"}, {"frequency_cm-1": 333, "symmetry": "B1", "area_percent_of_strongest": 15, "kinetic_energy_and_motion": "O 85%, Mo 15%; bends MoO₄ groups"}, {"frequency_cm-1": 344, "symmetry": "A1", "area_percent_of_strongest": 1, "kinetic_energy_and_motion": "O 98%; stretches Bi–O"}, {"frequency_cm-1": 345, "symmetry": "A2", "area_percent_of_strongest": 14, "kinetic_energy_and_motion": "O 92%; bends MoO₄ groups"}, {"frequency_cm-1": 352, "symmetry": "B2", "area_percent_of_strongest": "<1", "kinetic_energy_and_motion": "O 77%, Mo 23%; bends MoO₄ groups"}, {"frequency_cm-1": 364, "symmetry": "B2", "area_percent_of_strongest": 10, "kinetic_energy_and_motion": "O 85%; stretches Bi–O"}, {"frequency_cm-1": 364, "symmetry": "A1", "area_percent_of_strongest": 42, "kinetic_energy_and_motion": "O 86%; bends MoO₄ groups"}, {"frequency_cm-1": 378, "symmetry": "A1", "area_percent_of_strongest": 3, "kinetic_energy_and_motion": "O 98%; stretches Bi–O"}, {"frequency_cm-1": 390, "symmetry": "A1", "area_percent_of_strongest": "<1", "kinetic_energy_and_motion": "O 99%; stretches Bi–O"}, {"frequency_cm-1": 391, "symmetry": "B1", "area_percent_of_strongest": "<1", "kinetic_energy_and_motion": "O 97%; bends MoO₄ groups"}, {"frequency_cm-1": 393, "symmetry": "A2", "area_percent_of_strongest": "<1", "kinetic_energy_and_motion": "O 98%; bends MoO₄ groups"}, {"frequency_cm-1": 398, "symmetry": "B2", "area_percent_of_strongest": 3, "kinetic_energy_and_motion": "O 95%; bends MoO₄ groups"}, {"frequency_cm-1": 402, "symmetry": "B2", "area_percent_of_strongest": "<1", "kinetic_energy_and_motion": "O 86%; bends MoO₄ groups"}, {"frequency_cm-1": 405, "symmetry": "A1", "area_percent_of_strongest": 5, "kinetic_energy_and_motion": "O 94%; bends MoO₄ groups"}, {"frequency_cm-1": 406, "symmetry": "A1", "area_percent_of_strongest": 3, "kinetic_energy_and_motion": "O 87%; bends MoO₄ groups"}, {"frequency_cm-1": 407, "symmetry": "B1", "area_percent_of_strongest": 3, "kinetic_energy_and_motion": "O 97%; bends MoO₄ groups"}, {"frequency_cm-1": 414, "symmetry": "A2", "area_percent_of_strongest": 3, "kinetic_energy_and_motion": "O 96%; bends MoO₄ groups"}, {"frequency_cm-1": 419, "symmetry": "B2", "area_percent_of_strongest": "<1", "kinetic_energy_and_motion": "O 98%; stretches Bi–O"}, {"frequency_cm-1": 436, "symmetry": "B1", "area_percent_of_strongest": 2, "kinetic_energy_and_motion": "O 95%; stretches Bi–O"}, {"frequency_cm-1": 441, "symmetry": "A2", "area_percent_of_strongest": "<1", "kinetic_energy_and_motion": "O 100%; stretches Bi–O"}, {"frequency_cm-1": 442, "symmetry": "A2", "area_percent_of_strongest": 2, "kinetic_energy_and_motion": "O 100%; stretches Bi–O"}, {"frequency_cm-1": 445, "symmetry": "B1", "area_percent_of_strongest": 1, "kinetic_energy_and_motion": "O 98%; stretches Bi–O"}, {"frequency_cm-1": 493, "symmetry": "B2", "area_percent_of_strongest": "<1", "kinetic_energy_and_motion": "O 95%; stretches Bi–O"}, {"frequency_cm-1": 512, "symmetry": "B1", "area_percent_of_strongest": "<1", "kinetic_energy_and_motion": "O 97%; stretches Bi–O"}, {"frequency_cm-1": 522, "symmetry": "B1", "area_percent_of_strongest": "<1", "kinetic_energy_and_motion": "O 98%; stretches Bi–O"}, {"frequency_cm-1": 532, "symmetry": "A2", "area_percent_of_strongest": "<1", "kinetic_energy_and_motion": "O 93%; stretches Bi–O"}, {"frequency_cm-1": 544, "symmetry": "A2", "area_percent_of_strongest": "<1", "kinetic_energy_and_motion": "O 97%; stretches Bi–O"}, {"frequency_cm-1": 585, "symmetry": "B2", "area_percent_of_strongest": "<1", "kinetic_energy_and_motion": "O 95%; stretches Bi–O"}, {"frequency_cm-1": 614, "symmetry": "B1", "area_percent_of_strongest": 4, "kinetic_energy_and_motion": "O 81%, Mo 18%; stretches Mo–O antisymmetrically"}, {"frequency_cm-1": 619, "symmetry": "A2", "area_percent_of_strongest": "<1", "kinetic_energy_and_motion": "O 83%, Mo 17%; stretches Mo–O antisymmetrically"}, {"frequency_cm-1": 690, "symmetry": "B1", "area_percent_of_strongest": "<1", "kinetic_energy_and_motion": "O 87%; stretches Mo–O antisymmetrically"}, {"frequency_cm-1": 692, "symmetry": "B2", "area_percent_of_strongest": 2, "kinetic_energy_and_motion": "O 83%, Mo 16%; stretches Mo–O antisymmetrically"}, {"frequency_cm-1": 693, "symmetry": "A2", "area_percent_of_strongest": 9, "kinetic_energy_and_motion": "O 87%; stretches Mo–O antisymmetrically"}, {"frequency_cm-1": 719, "symmetry": "A2", "area_percent_of_strongest": "<1", "kinetic_energy_and_motion": "O 90%; stretches Mo–O antisymmetrically"}, {"frequency_cm-1": 719, "symmetry": "B1", "area_percent_of_strongest": 29, "kinetic_energy_and_motion": "O 90%; stretches Mo–O antisymmetrically"}, {"frequency_cm-1": 730, "symmetry": "A1", "area_percent_of_strongest": 19, "kinetic_energy_and_motion": "O 92%; stretches Mo–O antisymmetrically"}, {"frequency_cm-1": 730, "symmetry": "B2", "area_percent_of_strongest": "<1", "kinetic_energy_and_motion": "O 92%; stretches Mo–O antisymmetrically"}, {"frequency_cm-1": 777, "symmetry": "A1", "area_percent_of_strongest": 23, "kinetic_energy_and_motion": "O 79%, Mo 21%; stretches Mo–O antisymmetrically"}, {"frequency_cm-1": 808, "symmetry": "B2", "area_percent_of_strongest": 35, "kinetic_energy_and_motion": "O 96%; stretches Mo–O"}, {"frequency_cm-1": 810, "symmetry": "A1", "area_percent_of_strongest": 100, "kinetic_energy_and_motion": "O 97%; stretches Mo–O symmetrically"}, {"frequency_cm-1": 845, "symmetry": "B2", "area_percent_of_strongest": 7, "kinetic_energy_and_motion": "O 81%, Mo 19%; stretches Mo–O antisymmetrically"}, {"frequency_cm-1": 857, "symmetry": "A1", "area_percent_of_strongest": 28, "kinetic_energy_and_motion": "O 80%, Mo 20%; stretches Mo–O antisymmetrically"}, {"frequency_cm-1": 947, "symmetry": "B1", "area_percent_of_strongest": "<1", "kinetic_energy_and_motion": "O 95%; stretches Mo–O"}, {"frequency_cm-1": 947, "symmetry": "A2", "area_percent_of_strongest": "<1", "kinetic_energy_and_motion": "O 95%; stretches Mo–O"}], "optical_modes_by_where_symmetry_allows_them": {"Raman": "27A2", "Raman and infrared": "26A1 + 26B1 + 26B2"}, "mean_electronic_permittivity": 5.82}, "structure": {"cell": {"a": 5.54, "b": 16.318, "c": 5.551}, "sites": [["Bi", "4a", 0.0256, 0.0772, 0.0126], ["Bi", "4a", 0.0234, 0.5771, 0.5], ["Mo", "4a", 0.0073, 0.7496, 0.9806], ["O", "4a", 0.0723, 0.6431, 0.8836], ["O", "4a", 0.0816, 0.1445, 0.4004], ["O", "4a", 0.1973, 0.272, 0.7145], ["O", "4a", 0.2228, 0.7713, 0.6375], ["O", "4a", 0.2352, -0.0003, 0.7257], ["O", "4a", 0.2356, 0.4997, 0.211]], "relaxed_in": "r²SCAN", "starting_structure": "a measured one from the Crystallography Open Database"}, "ground_state": {"method": "r²SCAN", "program": "dft", "energy_above_hull_meV_per_atom": 0, "magnetic_order": "none"}, "notes_on_the_results": {"notes": ["Its lines under 50 cm⁻¹ aren't counted among the strongest, in the shares or in the efficiencies. They lie close to the laser's own line, and their areas go nearly as the inverse square of an unsure frequency. As calculated, and in percent of the strongest line above 50 cm⁻¹, those areas are under 1 at 37 and 1 at 37 cm⁻¹.", "A spectrum might not resolve the strongest and the line at 808.4 cm⁻¹. As one line, they would have an efficiency of 843 × 10⁻⁹ per cm and steradian, but only vibrations that symmetry makes equal count as one line here.", "In the vibration at 810 cm⁻¹, with the largest move of an atom taken as 0.1 Å, the first-order changes of length include +0.03 to +0.11 Å for Mo–O (1.76 to 1.85 Å long, and changing most at 1.77) and −0.05 to 0.00 Å for Bi–O (2.18 to 2.59 Å long, and changing most at 2.44).", "For the three strongest lines above 50 cm⁻¹, the sites with at least 15% of the kinetic energy are: O4 (43%), O2 (24%) and O3 (21%) in the A1 line at 810 cm⁻¹; O1 (40%) and O2 (17%) in the A1 line at 364 cm⁻¹; O6 (61%) and Bi2 (31%) in the A1 line at 207 cm⁻¹. An element's sites are numbered in the structure's order.", "With a least direct gap of only 2.43 eV in r²SCAN, the Raman strengths are rough, and in our test a gap of 1.2 eV gave ZnO the wrong strongest line. They grow fast as a gap narrows, so any error in the gap shows in them, and a laser of 2.33 eV that is near the real gap, or above it, gives other strengths, by resonance.", "A separate calculation of its harmonic spectrum, by frozen waves, found no imaginary mode at its own wavevectors.", "The remaining notes are on the crystal's structure and ground state.", "Only estimates put some other structures of this formula higher, so one may still be lower. They rest partly on a stored DFT result in the DFT code's r²SCAN+rVV10, shifted by a fit to the scale of the DFT code's r²SCAN, and partly on a structure that a learned potential relaxed, and DFT didn't.", "Without spin–orbit coupling, a wide gap in r²SCAN of an oxide of Bi is typically within about 10% of the measured edge of absorption."]}, "run_times": {"this_property": ["r²SCAN DFPT Γ-point phonons, permittivity and Born charges with their ground state (36 atoms, 32 k-points, further k-points of its own for the field's response): 6.4 min on 16 vCPUs (AMD EPYC).", "r²SCAN DFPT Raman tensors and χ⁽²⁾ with their ground state (36 atoms, 32 k-points, further k-points of its own for the field's response): 14 min on 16 vCPUs (AMD EPYC).", "Together these used 5.5 vCPU-hours."]}}